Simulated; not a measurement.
{"formula": "Y2Rh4GaSi3", "space_group": "P-4m2", "property": "vacancy", "of": {"defect": "Si vacancy", "site": ["Si", "1d", 0, 0, 0.5], "charge": 0}, "method": {"name": "r²SCAN supercell, relaxed in a fixed cell", "program": "dft", "known_error": "In 25 pure metals the vacancy's energy was 0.3 eV from the measured one on average and up to 1.1 eV off; no alloy or metallic compound was checked, and of magnetic compounds only two oxides, whose O vacancies were 0.3 and 0.9 eV too high."}, "notes": ["It is in a supercell of 80 atoms that repeats every 11.6 Å.", "In the compound the chemical potential of Si is at most its element's, and wherever it is lower, the vacancy costs less by as much.", "An element's sites are numbered in the order in which the structure lists them."], "structure": {"cell": {"a": 4.116, "c": 9.829}, "sites": [["Y", "2g", 0, 0.5, 0.2527], ["Rh", "1a", 0, 0, 0], ["Rh", "1b", 0.5, 0.5, 0], ["Rh", "2g", 0, 0.5, 0.6357], ["Ga", "1c", 0.5, 0.5, 0.5], ["Si", "1d", 0, 0, 0.5], ["Si", "2g", 0, 0.5, 0.8728]], "relaxed_in": "r²SCAN", "starting_structure": "a calculated one from the Alexandria database"}, "values": {"formation_energy_with_its_atom_put_in_its_element_eV": 1.77, "the_same_with_no_atom_moved_eV": 2.08, "element_as": "Si (space group Fd-3m)", "change_of_net_moment_muB": 0.0}, "ground_state": {"method": "r²SCAN", "program": "dft", "energy_above_hull_meV_per_atom": 42, "magnetic_order": "none"}, "notes_on_the_results": {"notes": ["Of the sites that DFT relaxed, the cheapest is Si1.", "Relaxing moves the nearest atoms: 4 Rh by 0.29 Å inwards; 4 Ga by 0.06 Å inwards. The distances that shorten by 0.4 Å or more, to under 3.6 Å, are 2 Rh–Rh from 4.12 to 3.41 Å.", "A learned potential (PET-OMat) gave DFT its first guesses, and found no other low minimum by pushing the atoms around this vacancy. From the undistorted crystal, DFT reached the same energy. Also relaxed: Si2, 0.29 eV higher (its largest move is Rh's 1.52 Å and its shortest new contact is Ga–Ga at 2.69 Å). That comparison is only on the relaxation's coarser k-points."]}, "run_times": {"this_property": ["The learned potential PET-OMat, relaxations of a supercell with a vacancy (79 atoms, 2 defect positions): 80 s on 16 vCPUs (AMD EPYC).", "r²SCAN relaxation in a fixed cell, 5 runs (16 k-points): from 51 s (80 atoms, 5 steps) to 2.5 min (79 atoms, 11 steps) on 16 vCPUs, summing to 7.2 min.", "r²SCAN single point, 11 runs (79 atoms): from 22 s (16 k-points) to 2.7 min (16 k-points, spin-polarised) on 16 vCPUs, summing to 19 min.", "r²SCAN single point, 2 runs (10 atoms): 12 s (128 k-points) and 41 s (1,000 k-points) on 4 vCPUs (Intel Xeon).", "Together these used 7.4 vCPU-hours.", "Its runs, timed or not, include those on the perfect crystal, but not any shared ones behind its element's energy."]}}